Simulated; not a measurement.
{"material": "amorphous SiO₂/largely crystalline HfO₂ with an oxide layer of 75% Al and 25% Lu", "family": "dipole layers between amorphous silica and largely crystalline hafnia", "design": {"dopant": "Al", "codopant": "Lu", "share": 25}, "added_cations_1e14_per_cm2": {"Al": 5.44, "Lu": 1.81}, "method": "Learned potentials made this structure. NEP89 quenched the two films, and PET-MAD relaxed them, and then, with every mass set to 25 u, melted the middle of the stack at 5000 K, held it at 3200 K for 4.5 ps, cooled it to 1400 K in 9 ps and then to 100 K, and relaxed it. r²SCAN at 500 eV (PAW, Γ point, dipole correction) then relaxed it for up to 12 steps, towards 0.12 eV/Å. Atoms tagged 0 stayed where the potentials put them, and those tagged 2 moved as one body. The undoped stacks' and crystalline oxides' values were calculated beforehand in the DFT code, with the same PAW files. A threshold shift is the vacuum step of a blank, which is the same stack with a layer of HfO₂, less this stack's.", "check_against_measurements": "This method missed its check: for six elements, differences between mean shifts were 0.32 V off, where 0.25 was allowed and predicting no change gives 0.44. That supports a large change's direction, and not its size. The other quantities are unchecked. Measured with Al alone, in other stacks: +40 mV for each 10¹⁴/cm² (Suarez-Segovia et al., IEEE Electron Device Letters), and +0.12 V for 0.56 nm of its oxide (Zheng et al., IEEE Transactions on Electron Devices, 2022). No measured shift was compared for Lu.", "limits": "There is no silicon channel, gate metal or fixed charge, and the layer was put at the interface by hand. The potentials have no explicit long-range electrostatics. PET-MAD's energies favour large dipoles more than r²SCAN's do, so it probably exaggerates differences between layers. The slab's free faces can set its gap. The melt's height is fixed by an assumed volume for each oxide, which the added thickness mostly repeats.", "note": "This is one small glass. Its step scatters from glass to glass by 0.6 to 1.2 V, depending on the layer, so only the mean of many is a prediction. A state's shares are as the DFT code divides it among the atoms, and another division would give other shares.", "zero_of_the_shifts": "The blank only adds HfO₂ to HfO₂, which should shift nothing, yet its vacuum step lies 0.26 ± 0.05 V from that of the stack with no layer, for an unknown cause. So the zero of these shifts is unsure by about that much, and those from the blank were mostly more negative than the measured ones. This layer's mean shift is negative from the blank and positive from the stack with no layer, so the calculation doesn't show which way it moves a threshold.", "threshold_shift_of_all_cells_V": {"mean": -0.041, "standard_error": 0.077, "cells": 127, "mean_from_the_stack_with_no_layer": 0.223}, "r2SCAN": {"vacuum_step_hafnia_less_silica_eV": -1.188, "slab_gap_eV": 3.974, "highest_filled_state_shares": {"O": 0.88, "Si": 0.01, "Hf": 0.01, "Al": 0.02, "Lu": 0.09}, "lowest_empty_state_shares": {"O": 0.41, "Si": 0.0, "Hf": 0.59, "Al": 0.0, "Lu": 0.0}, "threshold_shift_V": -0.151, "largest_force_left_eV_per_angstrom": 0.101, "dopants": {"Al": {"effective_coordination_number": 4.49, "oxygen_bond_angstrom": 1.819, "share_of_its_oxygens_on_Si": 0.24, "share_of_its_oxygens_on_Hf": 0.62}, "Lu": {"effective_coordination_number": 4.4, "oxygen_bond_angstrom": 2.187, "share_of_its_oxygens_on_Si": 0.55, "share_of_its_oxygens_on_Hf": 0.36}}, "Si_O_Si_bridges": 42, "oxygens_on_one_Si": 12, "O_O_bonds": 0}, "structure_from_the_learned_potentials": {"cell_angstrom": [10.5, 10.5, 29.0], "elements": "O Si O O O O Si O O O Si O O O Si O O Si O Si O Si O O O Si O Si Si O Si Si O O O O Si O O O O O Si O O O O O Si Si Si Si O O O O O O O O Si O O Si Si Si O O Si O Si O Hf O O O Hf Hf Hf O O O Hf Hf O O O Hf Hf O O Hf O O O O Hf O O Hf Hf Hf O O O O O O Hf O Hf O O O O O Hf O Hf Hf O Hf O Hf O O O O O O Hf O Hf O O O O O Hf Hf O O O O O O O Al Al Lu Lu Al O O O O Al Al O Al O O O O", "tags": "10101111011001011011101010001011110111000010000100101010010000010110110022222221112212211212111112211222112221112121212121212121221122121211121111111111111111111111", "positions_angstrom": [[2.575, 0.146, 14.145], [9.276, 6.598, 8.97], [1.176, 10.145, 10.195], [2.996, 5.014, 5.252], [7.083, 1.605, 11.539], [8.596, 7.989, 12.633], [9.63, 5.691, 11.662], [9.841, 10.235, 12.169], [1.563, 6.036, 6.983], [8.757, 6.295, 10.455], [0.065, 0.539, 10.948], [9.256, 2.443, 7.537], [2.486, 1.594, 8.977], [7.244, 10.04, 13.179], [8.118, 1.306, 7.426], [9.358, 1.093, 10.048], [0.435, 6.537, 11.949], [5.619, 5.34, 8.524], [2.821, 2.435, 13.091], [2.683, 0.271, 9.967], [6.556, 2.444, 16.56], [3.418, 9.474, 7.506], [4.444, 4.106, 11.87], [8.483, 7.932, 8.451], [5.018, 0.97, 13.269], [4.455, 5.193, 5.955], [5.246, 6.572, 5.593], [1.819, 4.564, 6.32], [6.592, 1.026, 13.032], [4.248, 5.209, 7.613], [3.394, 0.923, 13.024], [0.705, 3.415, 10.489], [0.146, 4.123, 14.208], [9.879, 4.11, 11.263], [0.328, 7.123, 8.916], [5.766, 6.068, 12.899], [8.372, 9.49, 12.174], [2.007, 4.137, 11.088], [0.644, 3.569, 8.824], [4.739, 2.2, 7.67], [10.146, 8.079, 6.542], [4.772, 8.794, 6.931], [8.52, 7.036, 13.914], [6.522, 4.073, 8.004], [7.016, 1.912, 6.392], [3.622, 9.763, 9.109], [6.17, 6.789, 8.051], [7.726, 9.728, 10.689], [5.922, 2.996, 6.913], [5.887, 7.631, 6.678], [7.782, 0.81, 10.279], [8.675, 8.676, 7.026], [9.866, 0.965, 15.012], [8.685, 10.321, 7.074], [0.774, 1.966, 11.25], [0.257, 4.085, 6.217], [2.465, 3.141, 6.841], [8.697, 5.61, 13.051], [2.119, 8.528, 7.36], [7.323, 1.287, 8.841], [10.026, 3.853, 7.67], [3.101, 0.407, 6.774], [5.366, 3.873, 5.653], [4.885, 5.668, 11.606], [0.922, 7.451, 7.422], [7.343, 3.834, 16.263], [3.662, 6.746, 11.59], [9.201, 5.213, 8.071], [2.95, 3.861, 12.416], [5.562, 5.5, 10.123], [3.167, 1.871, 7.521], [7.318, 8.254, 6.188], [9.778, 2.398, 22.218], [8.423, 9.402, 23.678], [3.172, 5.898, 23.688], [8.423, 5.898, 23.68], [9.791, 5.897, 22.211], [7.122, 4.145, 23.317], [9.791, 9.399, 22.209], [9.484, 2.314, 20.126], [9.133, 1.164, 17.832], [6.634, 7.753, 17.771], [1.876, 7.648, 23.318], [7.128, 7.648, 23.309], [1.055, 2.774, 16.64], [8.364, 0.662, 21.728], [5.973, 2.4, 23.746], [0.234, 2.354, 18.427], [8.101, 7.577, 19.55], [3.115, 4.14, 21.737], [3.293, 0.45, 11.445], [1.868, 0.65, 23.325], [1.74, 5.44, 19.262], [4.338, 9.538, 20.151], [6.914, 5.931, 19.701], [7.207, 7.109, 14.892], [5.452, 9.355, 18.542], [0.721, 2.398, 23.748], [5.644, 4.146, 21.933], [5.462, 2.186, 18.319], [3.128, 4.102, 19.673], [4.539, 5.898, 22.216], [0.395, 4.146, 21.935], [5.983, 5.903, 23.738], [1.828, 2.503, 19.659], [6.966, 4.449, 14.816], [3.127, 7.65, 21.734], [5.642, 0.652, 21.933], [4.526, 2.4, 22.225], [7.003, 9.288, 19.891], [2.826, 0.608, 19.622], [4.191, 5.883, 20.065], [5.984, 9.397, 23.739], [0.627, 9.066, 16.678], [5.654, 7.65, 21.922], [1.867, 9.354, 19.858], [7.121, 0.651, 23.317], [7.023, 2.58, 19.533], [4.538, 9.4, 22.217], [8.205, 0.906, 15.995], [3.164, 2.401, 23.706], [2.666, 7.43, 19.643], [8.365, 4.139, 21.729], [8.19, 4.293, 19.572], [0.731, 5.902, 23.742], [9.045, 7.165, 17.79], [3.172, 9.401, 23.69], [9.517, 5.998, 20.079], [0.395, 0.652, 21.934], [3.114, 0.662, 21.739], [5.385, 5.999, 18.038], [7.879, 9.532, 16.12], [1.87, 4.145, 23.324], [8.415, 2.4, 23.697], [0.898, 7.554, 18.676], [0.405, 7.649, 21.925], [5.065, 5.956, 16.111], [8.378, 7.65, 21.724], [8.143, 0.627, 19.569], [2.138, 6.738, 12.895], [9.559, 9.494, 19.687], [0.731, 9.396, 23.741], [4.485, 4.041, 18.147], [7.16, 4.734, 17.593], [2.648, 4.994, 13.524], [4.08, 7.702, 18.228], [9.526, 7.402, 15.108], [8.025, 7.84, 16.46], [0.229, 4.165, 15.918], [8.848, 3.45, 13.723], [1.216, 0.486, 15.759], [0.101, 5.963, 18.428], [9.834, 4.244, 18.342], [1.807, 7.595, 14.574], [6.647, 0.468, 18.138], [8.903, 3.435, 15.968], [5.926, 5.87, 14.619], [0.546, 9.308, 18.536], [0.59, 5.793, 16.621], [0.659, 7.466, 15.872], [4.14, 0.566, 18.045], [1.221, 0.519, 18.174], [4.317, 2.28, 20.093], [7.41, 1.827, 14.158]]}, "structure_after_r2SCAN": {"cell_angstrom": [10.5, 10.5, 29.0], "elements": "O Si O O O O Si O O O Si O O O Si O O Si O Si O Si O O O Si O Si Si O Si Si O O O O Si O O O O O Si O O O O O Si Si Si Si O O O O O O O O Si O O Si Si Si O O Si O Si O Hf O O O Hf Hf Hf O O O Hf Hf O O O Hf Hf O O Hf O O O O Hf O O Hf Hf Hf O O O O O O Hf O Hf O O O O O Hf O Hf Hf O Hf O Hf O O O O O O Hf O Hf O O O O O Hf Hf O O O O O O O Al Al Lu Lu Al O O O O Al Al O Al O O O O", "tags": "10101111011001011011101010001011110111000010000100101010010000010110110022222221112212211212111112211222112221112121212121212121221122121211121111111111111111111111", "positions_angstrom": [[2.988, 0.126, 14.004], [9.276, 6.598, 8.97], [1.369, 10.136, 10.408], [2.996, 5.014, 5.252], [7.396, 1.57, 11.48], [8.735, 7.95, 12.588], [9.84, 5.751, 11.597], [9.805, 10.256, 12.137], [1.563, 6.036, 6.983], [8.832, 6.308, 10.474], [0.117, 0.49, 10.939], [9.256, 2.443, 7.537], [2.486, 1.594, 8.977], [7.219, 9.962, 13.087], [8.118, 1.306, 7.426], [9.502, 0.82, 9.825], [0.654, 6.604, 11.803], [5.619, 5.34, 8.524], [2.975, 2.51, 13.096], [2.802, 0.324, 9.996], [7.105, 2.362, 16.405], [3.418, 9.474, 7.506], [4.575, 4.173, 11.885], [8.483, 7.932, 8.451], [5.293, 1.269, 13.2], [4.455, 5.193, 5.955], [5.246, 6.572, 5.593], [1.819, 4.564, 6.32], [6.85, 1.048, 12.97], [4.248, 5.209, 7.613], [3.691, 1.068, 12.944], [0.803, 3.402, 10.458], [0.619, 3.903, 13.95], [10.032, 4.168, 11.204], [0.328, 7.123, 8.916], [6.082, 6.07, 12.815], [8.382, 9.418, 12.116], [2.163, 4.04, 11.006], [0.644, 3.569, 8.824], [4.739, 2.2, 7.67], [10.146, 8.079, 6.542], [4.772, 8.794, 6.931], [8.838, 6.984, 13.856], [6.522, 4.073, 8.004], [7.016, 1.912, 6.392], [3.622, 9.763, 9.109], [6.17, 6.789, 8.051], [7.756, 9.633, 10.619], [5.922, 2.996, 6.913], [5.887, 7.631, 6.678], [7.917, 0.703, 10.191], [8.675, 8.676, 7.026], [10.266, 0.915, 14.825], [8.685, 10.321, 7.074], [0.668, 1.98, 11.27], [0.257, 4.085, 6.217], [2.465, 3.141, 6.841], [9.054, 5.57, 13.04], [2.119, 8.528, 7.36], [7.323, 1.287, 8.841], [10.026, 3.853, 7.67], [3.101, 0.407, 6.774], [5.366, 3.873, 5.653], [5.098, 5.701, 11.601], [0.922, 7.451, 7.422], [7.81, 3.784, 16.042], [3.949, 6.849, 11.542], [9.201, 5.213, 8.071], [3.065, 3.931, 12.389], [5.693, 5.47, 10.104], [3.167, 1.871, 7.521], [7.318, 8.254, 6.188], [10.32, 2.29, 21.997], [8.965, 9.294, 23.458], [3.715, 5.79, 23.468], [8.965, 5.789, 23.459], [10.333, 5.789, 21.99], [7.664, 4.037, 23.096], [10.333, 9.291, 21.989], [10.018, 2.198, 19.915], [9.669, 1.053, 17.632], [7.137, 7.626, 17.626], [2.418, 7.539, 23.097], [7.67, 7.54, 23.089], [1.503, 2.675, 16.412], [8.907, 0.554, 21.507], [6.515, 2.292, 23.525], [0.751, 2.263, 18.23], [8.614, 7.466, 19.372], [3.657, 4.032, 21.516], [3.588, 0.66, 11.349], [2.41, 0.542, 23.104], [2.265, 5.334, 19.032], [4.875, 9.461, 19.936], [7.451, 5.808, 19.551], [7.575, 6.977, 14.872], [5.975, 9.257, 18.33], [1.263, 2.29, 23.527], [6.186, 4.037, 21.712], [5.979, 2.077, 18.122], [3.648, 3.991, 19.456], [5.081, 5.79, 21.995], [0.937, 4.037, 21.714], [6.525, 5.795, 23.517], [2.364, 2.405, 19.436], [7.282, 4.324, 14.62], [3.669, 7.542, 21.513], [6.185, 0.544, 21.713], [5.068, 2.291, 22.004], [7.528, 9.191, 19.684], [3.356, 0.495, 19.406], [4.72, 5.775, 19.833], [6.526, 9.288, 23.519], [0.948, 9.055, 16.515], [6.196, 7.542, 21.701], [2.391, 9.232, 19.647], [7.664, 0.543, 23.096], [7.555, 2.479, 19.321], [5.08, 9.292, 21.997], [8.637, 0.801, 15.854], [3.706, 2.293, 23.485], [3.184, 7.323, 19.415], [8.908, 4.031, 21.508], [8.707, 4.19, 19.366], [1.274, 5.793, 23.521], [9.557, 7.072, 17.609], [3.714, 9.293, 23.469], [10.073, 5.909, 19.859], [0.937, 0.544, 21.714], [3.656, 0.554, 21.518], [5.868, 5.889, 17.863], [8.295, 9.429, 15.94], [2.412, 4.037, 23.104], [8.957, 2.292, 23.476], [1.465, 7.453, 18.356], [0.947, 7.541, 21.704], [5.397, 5.855, 15.983], [8.92, 7.542, 21.503], [8.672, 0.522, 19.365], [2.371, 6.906, 12.752], [10.098, 9.386, 19.505], [1.273, 9.287, 23.52], [5.01, 3.913, 17.947], [7.646, 4.691, 17.372], [2.781, 5.156, 13.396], [4.589, 7.63, 18.035], [9.917, 7.372, 14.965], [8.481, 7.754, 16.337], [0.682, 4.062, 15.66], [9.315, 3.282, 13.458], [1.61, 0.44, 15.597], [0.617, 5.858, 18.206], [10.344, 4.14, 18.145], [2.16, 7.692, 14.467], [7.181, 0.373, 17.934], [9.371, 3.46, 15.728], [6.274, 5.77, 14.512], [1.053, 9.215, 18.343], [1.033, 5.69, 16.369], [1.04, 7.43, 15.771], [4.665, 0.465, 17.828], [1.753, 0.426, 17.992], [4.848, 2.169, 19.883], [7.84, 1.715, 14.031]]}, "run_times": ["melt and quench of 2 cells with the learned potential PET-MAD, 64 runs (164 atoms): 2,126 to 6,002 s each on 4 vCPUs (AMD EPYC, Intel Xeon).", "r²SCAN relaxation, 128 runs (164 atoms): 113 to 1,000 s each on 16 vCPUs (AMD EPYC, Intel Xeon).", "HSE06 single point, 4 runs (164 atoms): 379 to 558 s each on 16 vCPUs (AMD EPYC)."]}